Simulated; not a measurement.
{"formula": "Ca2MoNi3P4", "space_group": "P-4m2", "property": "plasma frequency and Fermi velocity", "method": {"name": "r²SCAN", "program": "The DFT code and BoltzTraP2 26.3.1", "known_error": "In our tests on 28 metals, its plasma frequencies missed the measured ones by 13% in the median and were mostly too high, most of all in the magnets Fe and FeSn, at 1.7 and 2.6 times the measured."}, "notes": ["BoltzTraP2 interpolated the bands from 2142 irreducible k-points. The sums over the Fermi surface are at 300 K, without spin–orbit coupling. The plasma frequency is Drude's, unscreened. All electrons are taken to have one mean free path λ, which isn't calculated. Correlations that make electrons heavier are left out."], "values": {"plasma_frequency_eV": 2.87, "rms_fermi_velocity_1e5_m_per_s": 4.1, "resistivity_times_mean_free_path_1e-16_ohm_m2": 26.9, "lowest_plasma_frequency_eV": 1.55, "highest_plasma_frequency_eV": 3.34, "resistivity_times_mean_free_path_along_best_axis_1e-16_ohm_m2": 20.7, "resistivity_times_mean_free_path_along_worst_axis_1e-16_ohm_m2": 65.9}, "structure": {"cell": {"a": 3.99, "c": 9.451}, "sites": [["Ca", "2g", 0, 0.5, 0.2691], ["Mo", "1a", 0, 0, 0], ["Ni", "1b", 0.5, 0.5, 0], ["Ni", "2g", 0, 0.5, 0.6131], ["P", "1c", 0.5, 0.5, 0.5], ["P", "1d", 0, 0, 0.5], ["P", "2g", 0, 0.5, 0.8605]], "relaxed_in": "r²SCAN", "starting_structure": "a calculated one from the Alexandria database"}, "ground_state": {"method": "r²SCAN", "program": "dft", "energy_above_hull_meV_per_atom": 69, "magnetic_order": "none"}, "notes_on_the_results": {"notes": ["The plasma frequency is 3.34 eV in the ab plane and 1.55 along c, with a root mean square of 2.87. On their own k-mesh, these sums have 0.28 states per eV and atom at the Fermi level.", "The resistivity times λ is 20.7 × 10⁻¹⁶ Ω m² in the ab plane and 65.9 along c, with a harmonic mean of 26.9."]}, "run_times": {"this_property": ["r²SCAN single point with band energies (10 atoms, 294 k-points, bands at 60 k-points): 26 s on 4 vCPUs (AMD EPYC).", "r²SCAN single point with band energies, 9 runs (10 atoms, 294 k-points): from 13 s (bands at 140 k-points) to 38 s (bands at 320 k-points) on 16 vCPUs (AMD EPYC), summing to 3.5 min.", "BoltzTraP2, band interpolation and Boltzmann transport, 5 runs (10 atoms, 5 bands): from 4 s (60 irreducible k-points) to 43 s (2,142 irreducible k-points) on 4 vCPUs, summing to 66 s.", "Together these used 63 vCPU-minutes."]}}